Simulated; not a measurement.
{"formula": "LiNiN", "space_group": "Pmc2_1", "property": "magnetic ground state among collinear orders", "method": {"name": "r²SCAN", "program": "dft", "known_error": "On insulators without a U in our tests, it told rightly whether a magnet has a net moment or is an antiferromagnet in 124 of 135, missed measured ordered moments by 0.4 μB on average, and gave an order to 9 of 22 that really have none. Its competing phases and elements may have used one too. Put on one zero, their energies agreed within 0.13 meV per atom in nine of ten, but about one magnetic run in fifty ended in another state."}, "notes": ["The moments are spins alone, and a site's is that within a sphere whose radius is about 0.4 of its atom's shortest bond."], "caution": "Some of these results are doubtful; see the notes after them.", "structure": {"cell": {"a": 3.413, "b": 3.547, "c": 6.317}, "sites": [["Li", "2a", 0, 0.2125, 0], ["Ni", "2b", 0.5, 0.2893, 0.3268], ["N", "2a", 0, 0.2855, 0.327]], "relaxed_in": "r²SCAN", "starting_structure": "a calculated one from the Materials Project"}, "values": {"magnetic_order": "antiferromagnetic", "kind_of_order_is_decided_in_this_method": true, "net_moment_μB_per_formula_unit": 0.0, "site_moments_μB": {"Ni": [0.83, -0.83]}, "list_of_orders": [{"order": "spins opposed in all of the Ni–Ni pairs at 3.39 Å, 2/3 at 3.60 Å and 2/3 at 6.23 Å", "energy_meV_per_magnetic_atom": -74}, {"order": "the ground state's order (spins opposed in all of the Ni–Ni pairs at 3.39 Å, 2/3 at 3.60 Å and 1/3 at 6.23 Å)", "energy_meV_per_magnetic_atom": -74}, {"order": "spins opposed in all of the Ni–Ni pairs at 3.39 Å, none at 3.60 Å and none at 6.23 Å", "energy_meV_per_magnetic_atom": -56}, {"order": "no moments", "energy_meV_per_magnetic_atom": 0}]}, "ground_state": {"method": "r²SCAN", "program": "dft", "energy_above_hull_meV_per_atom": 188}, "notes_on_the_results": {"notes": ["By their coarse meshes of k-points, the list's energies can be several meV off.", "The crystal's relaxation began in space group P-6m2 with 3 atoms in the primitive cell, and didn't keep that symmetry.", "Another structure of this formula, one built by analogy with a form of LiCoN, in space group Pnma, lies 96 meV per atom below the crystal.", "Spins are opposed in all of the Ni–Ni pairs at 3.41 Å and in all at 3.49 Å. The spins form (110) layers 1.0 to 1.4 Å apart, two up and two down. In the usual hexagonal axes of the undistorted crystal, they are (112) layers. The pairs that N bridges at over 140° are Ni–N–Ni at 3.41 Å (179°), all opposed.", "This is the lowest state found from nine collinear starts. The list's distances and energies, per Ni, are from rougher runs with fewer k-points, on the structure relaxed from parallel spins. With the two compared states relaxed and with the full k-points, this state lies 93 meV per Ni below the state without moments. The order that is lowest in the list ends 1.6 meV per Ni above this one. In the list, the states at −56 and 0 are metals.", "Without a U, the gap in r²SCAN of a compound with moments on an open d shell can be several times too narrow."]}}